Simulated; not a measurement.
{"formula": "TlBaFe2Cl8", "space_group": "C2/m", "property": "magnetic ordering temperature, exchange couplings and magnons", "method": {"name": "r²SCAN linear response, with a classical Monte Carlo", "program": "The DFT code and UppASD 6.0.2"}, "notes": ["These values belong to the calculated collinear order, which may well not be the real one, and another order would have others.", "The spins are turned slightly, with all the electrons free to relax, and the energy is mapped on E = −Σ J e·e over pairs of unit vectors, so a positive J favours parallel spins.", "The response leaves out the U with which the crystal was relaxed.", "The model leaves out anisotropy, which can hold a collinear order against a small gain.", "The Curie–Weiss temperature is much rougher than an ordering temperature, and can have the wrong sign where couplings compete.", "A coupling's neighbours are the number of such pairs that an atom of its first site has, on average.", "An element's sites are numbered as they come in the structure.", "The values leave out spin–orbit coupling.", "The remaining notes are on the crystal's structure and ground state.", "r²SCAN+U+rVV10 can choose the wrong magnetic order, or give one to a crystal that really has none."], "caution": "Some of these results are doubtful; see the notes after them.", "structure": {"cell": {"a": 9.745, "b": 7.035, "c": 10.338, "beta": 92.07}, "sites": [["Tl", "2a", 0, 0, 0], ["Ba", "2c", 0, 0, 0.5], ["Fe", "4i", 0.4251, 0, 0.754], ["Cl", "4i", 0.3185, 0, 0.552], ["Cl", "4i", 0.3216, 0, 0.9412], ["Cl", "8j", 0.0656, 0.2442, 0.7449]], "relaxed_in": "r²SCAN+U+rVV10 (U = 2.5 eV on Fe)", "starting_structure": "a calculated one from the Alexandria database"}, "values": {"curie_temperature_K": null, "mean_field_temperature_K": null, "curie_weiss_temperature_K": 11, "model_keeps_the_order": false, "magnon_bandwidth_meV": null, "mean_spins_with_what_they_induce_μB": {"Fe": 4.5}, "chief_couplings": [{"pair": "Fe–Fe", "distance_Å": 5.24, "neighbours": 1, "J_meV": -0.1}, {"pair": "Fe–Fe", "distance_Å": 5.5, "neighbours": 1, "J_meV": 1.77}, {"pair": "Fe–Fe", "distance_Å": 6.01, "neighbours": 4, "J_meV": 0.44}, {"pair": "Fe–Fe", "distance_Å": 7.04, "neighbours": 2, "J_meV": -1.05}, {"pair": "Fe–Fe", "distance_Å": 7.09, "neighbours": 2, "J_meV": 0.48}, {"pair": "Fe–Fe", "distance_Å": 7.15, "neighbours": 2, "J_meV": 0.21}, {"pair": "Fe–Fe", "distance_Å": 8.93, "neighbours": 2, "J_meV": 0.25}, {"pair": "Fe–Fe", "distance_Å": 9.88, "neighbours": 1, "J_meV": -0.46}]}, "ground_state": {"method": "r²SCAN+U+rVV10", "program": "dft", "energy_above_hull_meV_per_atom": 110, "magnetic_order": "ferromagnetic", "kind_of_order_is_decided_in_this_method": false}, "notes_on_the_results": {"notes": ["An oxide or a halide without a gap is often a false metal, whose couplings can be far from the real crystal's.", "In this calculation it is a metal. The moments on Cl1 (0.14 μB), Cl2 (0.21 μB) and Cl3 (0.16 μB) count as induced, and not as spins. Induced moments are by Hirshfeld's partitioning.", "All of one atom's couplings add up to: Fe +2.93 meV. The model fades them out between 12 and 24 Å, and each sum is of the faded ones, though the chief couplings are given whole.", "Cooled in UppASD, the model ends in a spiral with a period of about 7.0 Å, 0.74 meV per spin below this order. That gain is 33.6% of the cooled state's energy. In that state the Fe–Fe pairs at 6.01 Å that are parallel in this order have a mean cosine of +0.31, and the Fe–Fe pairs at 7.04 Å that are parallel in this order have a mean cosine of −0.81.", "In a classical Monte Carlo (UppASD) the cooled state orders at 8.8 K, against 17 K in mean field. Since that state isn't the collinear order that was calculated, neither of its temperatures is given as a value. Couplings from small turns may not hold so far from the calculated order, so they suggest only that turning some spins would lower it.", "The response is on a k-mesh of 256 points, with a smearing of 0.1 eV.", "A metal's distant couplings converge slowly. In our test on 142 metals of up to 16 atoms, by the force theorem, a k-mesh 1.5 times as fine, with the couplings faded out by 36 Å, changed the mean-field temperature by a median 1%. It changed those stiffnesses and magnon speeds that we would give as values by a median 3%, and one in ten by over 14%, and it reversed the order's stability against small turns in 9 of the metals.", "The remaining notes are on the crystal's structure and ground state.", "The crystal's relaxation moved far from the starting structure.", "The magnetic order is undecided, since the lowest states are too close to rank with confidence.", "The ground state's Fermi level lies about 0.2 eV above a gap of about 1.2 eV, with 1 electron between them for every 12 atoms, and less than 0.1 eV below a gap of about 1.5 eV, with 1 hole between them for every 12 atoms.", "The crystal comes out as a metal with its U, which suits insulators: a U favours moments, and an order of charges or orbitals that would open a gap can be missed."]}, "run_times": {"this_property": ["r²SCAN single point (12 atoms, 48 k-points, spin-polarised, light settings): 75 s on 4 vCPUs (Intel Xeon).", "r²SCAN single point with exchange couplings (12 atoms, 256 k-points, spin-polarised): 16 min on 8 vCPUs (Intel Xeon).", "UppASD, classical Heisenberg Monte Carlo temperature scan with the model's ground state (2 spins and 329 couplings per cell, supercells of some thousands of spins): 2.4 min on 2 vCPUs (Intel Xeon).", "Together these used 2.3 vCPU-hours."]}}